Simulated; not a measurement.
{"material": "P4/nmm BiOCl(001) on Fm-3m Al(100)", "what": "A dielectric film's permittivity, and the inverse capacitance of its ideal interface, calculated in r²SCAN+rVV10", "check_against_measurements": "The interface capacitance from this method failed its check against measurements, so it is only an ideal, abrupt interface's and shouldn't be taken for a real device's. On six measured capacitors it did worse than guessing, being about 60 m²/F too low for two of amorphous Al₂O₃, for which sapphire stood in, and from 7 too low to 9 too high for the others. The permittivities were far better than guessing, but also missed the bars that were set beforehand: the static one through a few crystals with soft modes, and the electronic one narrowly.", "cell": {"method": "Both lattices are from r²SCAN+rVV10 in VASP, and the electrode is strained to fit the film. This is the pair's smallest fit, whose faces needn't be those that would grow. The learned potential PET-MAD, with D3's dispersion, relaxed 32 placings and chose the endings and how the two lie. r²SCAN+rVV10 in our DFT code then relaxed the stack to 0.01 eV/Å, within any symmetry that it nearly had, and with the electrode's last 3 Å held where that potential left it. The DFT runs have no spin. It wasn't searched for unstable modes, and nothing tests whether the two would react.", "film": {"bulk_lattice_lengths_A": [3.893, 3.893, 7.352], "atoms": 30, "thickness_between_outer_atoms_A": 34.7, "plane_at_the_interface_before_relaxing": "1 Cl"}, "electrode": {"bulk_lattice_lengths_A": [3.978, 3.978, 3.978], "atoms": 10, "thickness_between_outer_atoms_A": 8.2, "plane_at_the_interface_before_relaxing": "2 Al", "strain_in_the_plane": "−2.1% and −2.1%"}, "shortest_distance_across": "3.31 Å, from the electrode's Al to the film's Cl"}, "with_frozen_ions": {"method": "r²SCAN+rVV10, with electrons and then holes drawn in by a charged sheet over the film. The ions are frozen.", "program": "our DFT code", "no_value": "The gate changed the filling of the film's own levels by more than our limit, which is 2% of the added carriers, with both electrons and holes. That says nothing of a real stack's leakage, since this functional's gaps are too narrow and the levels may belong to the film's cut faces."}, "bulk_crystal": {"method": "The dielectric response of the film's bulk crystal in r²SCAN+rVV10, along the film's normal, at 0 K and in a fixed cell", "program": "our DFT code", "known_error": "Against measurements, the electronic value was 5% too high on average (41 crystals). The static one was a median of 5% off (43), but up to 60% too high where a mode is soft, and over three times too high in rutile.", "pressure_at_this_lattice_GPa": -0.1, "static_permittivity": 11.8, "electronic_permittivity": 4.77}, "structure": {"about": "As relaxed above. The first 30 atoms are the film's.", "cell_in_the_plane_A": [[3.893, 0.0], [0.0, 3.893]], "symbols": "Cl Bi O O Bi Cl Cl Bi O O Bi Cl Cl Bi O O Bi Cl Cl Bi O O Bi Cl Cl Bi O O Bi Cl Al Al Al Al Al Al Al Al Al Al", "positions_A": "1.94 0.00 52.20; 3.89 1.95 50.83; 3.89 0.00 49.58; 1.94 1.95 49.58; 1.94 0.00 48.33; 0.00 1.95 47.00; 1.94 0.00 44.80; 0.00 1.95 43.47; 0.00 0.00 42.22; 1.94 1.95 42.22; 1.94 0.00 40.97; 0.00 1.95 39.64; 1.94 0.00 37.44; 0.00 1.95 36.12; 0.00 0.00 34.86; 1.94 1.95 34.86; 1.94 0.00 33.62; 0.00 1.95 32.28; 1.94 0.00 30.08; 0.00 1.95 28.76; 0.00 0.00 27.51; 1.94 1.95 27.51; 1.94 0.00 26.26; 0.00 1.95 24.92; 1.94 0.00 22.72; 3.89 1.95 21.41; 3.89 0.00 20.15; 1.94 1.95 20.15; 1.94 0.00 18.91; 0.00 1.95 17.53; 3.89 1.95 6.00; 3.89 3.89 8.06; 3.89 1.95 10.12; 3.89 3.89 12.17; 3.89 1.95 14.22; 1.94 3.89 6.00; 1.94 1.95 8.06; 1.94 3.89 10.11; 1.94 1.95 12.17; 1.94 3.89 14.19"}, "run_times": ["structure search with the learned potential PET-MAD and D3 (40 atoms): 154 s on 16 vCPUs (AMD EPYC).", "r²SCAN+rVV10 relaxation of the stack in our DFT code (40 atoms): 48 s on 16 vCPUs (AMD EPYC).", "r²SCAN+rVV10 gating of the stack with frozen ions in our DFT code, 2 runs (40 atoms): 67 to 78 s each on 16 vCPUs (AMD EPYC).", "r²SCAN+rVV10 dielectric response of the bulk crystal in our DFT code (6 atoms): 39 s on 16 vCPUs (AMD EPYC)."]}